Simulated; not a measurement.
{"formula": "Co2PdTe4", "space_group": "Fd-3m", "property": "band gap", "method": {"name": "HSE06, without phonons or spin–orbit coupling, but for the values that name the coupling", "program": "dft", "known_error": "In our tests HSE06 closed several narrow gaps, of up to 0.3 eV, and an optical one of 0.75 eV. A zero can also be false where the real crystal has a lower symmetry."}, "notes": ["The calculation keeps the crystal's symmetry, so it could miss a gap that needs orbitals or charges to order, or atoms to pair."], "structure": {"origin_choice": 2, "cell": {"a": 10.772}, "sites": [["Co", "16c", 0, 0, 0], ["Pd", "8b", 0.375, 0.375, 0.375], ["Te", "32e", 0.236, 0.236, 0.236]], "relaxed_in": "r²SCAN", "starting_structure": "a calculated one from the Alexandria database"}, "values": {"band_gap_eV": 0.0, "band_gap_with_spin_orbit_eV": 0.0}, "ground_state": {"method": "r²SCAN", "program": "dft", "energy_above_hull_meV_per_atom": 0, "band_gap_eV": 0.0, "band_gap_with_spin_orbit_eV": 0.0, "magnetic_order": "none"}, "notes_on_the_results": {"notes": ["When HSE06 is made self-consistent with spin–orbit coupling, there is still no gap."]}, "run_times": {"this_property": ["HSE06 single point with band energies (14 atoms, 4×4×4 k-mesh, bands at 4 k-points): 2.5 min on 16 vCPUs (Intel Xeon).", "HSE06 single point (14 atoms, 4×4×4 k-mesh): 62 s on 16 vCPUs (Intel Xeon).", "r²SCAN+SOC single point with band energies (14 atoms, 5×5×5 k-mesh, with a search for the band edges over many further k-points): 16 s on 16 vCPUs (AMD EPYC).", "HSE06+SOC single point (14 atoms, 4×4×4 k-mesh): 2.8 min on 32 vCPUs (AMD EPYC).", "Together these used 2.5 vCPU-hours."]}}